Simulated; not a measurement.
{"formula": "CuGa2AsS2", "space_group": "I-4m2", "property": "electronic permittivity and Born charges", "method": {"name": "HSE06 perturbation theory, with the ions held, on the structure from r²SCAN", "program": "dft", "known_error": "In our tests of HSE06 on 19 crystals without moments, the electronic permittivity was typically 2% from the measured one, and at worst 35% too low."}, "notes": ["The indices and the reflectance, at normal incidence, hold well below the gap and above the vibrations, and the polarisability is by Clausius and Mossotti's relation. A single permittivity is a mean over directions, and the single index and the reflectance follow from the mean electronic permittivity. The principal indices are listed lowest first, and the birefringence is their spread.", "Tensors have x along a and y in the plane of a and b, and a Born tensor is that of the atom at its site's listed position, with a row for each direction of the field.", "The structure's stability wasn't tested in HSE06.", "The remaining notes are on the crystal's structure and ground state.", "r²SCAN puts Cu's and Ag's filled d levels too high, so such a compound's gap is typically 0.6 to 1.1 eV too narrow, and can close."], "caution": "Some of these results are doubtful; see the notes after them.", "values": {"electronic_permittivity": 7.74, "refractive_index": 2.78, "principal_refractive_indices": [2.769, 2.787, 2.787], "birefringence": 0.019, "reflectance_below_the_gap": 0.222, "electronic_polarisability_Å3_per_formula_unit": 19.8, "electronic_permittivity_tensor": [[7.77, 0, 0], [0, 7.77, 0], [0, 0, 7.67]], "born_charges_e": [{"site": "Cu", "mean": 0.82, "tensor": [[0.79, 0, 0], [0, 0.79, 0], [0, 0, 0.87]]}, {"site": "Ga", "mean": 2.44, "tensor": [[2.64, 0, 0], [0, 2.5, 0], [0, 0, 2.19]]}, {"site": "As", "mean": -1.79, "tensor": [[-1.81, 0, 0], [0, -1.81, 0], [0, 0, -1.77]]}, {"site": "S", "mean": -1.96, "tensor": [[-1.35, 0, 0], [0, -2.78, 0], [0, 0, -1.74]]}]}, "structure": {"cell": {"a": 3.841, "c": 16.24}, "sites": [["Cu", "2a", 0, 0, 0], ["Ga", "4e", 0, 0, 0.3393], ["As", "2c", 0, 0.5, 0.25], ["S", "4f", 0, 0.5, 0.5782]], "relaxed_in": "r²SCAN", "starting_structure": "a calculated one, made by putting other elements into a structure from the Materials Project or the Crystallography Open Database and relaxing it with the learned potential PET-OMat"}, "ground_state": {"method": "r²SCAN", "program": "dft", "energy_above_hull_meV_per_atom": 39, "magnetic_order": "none"}, "notes_on_the_results": {"notes": ["Where the gap without exact exchange is narrow or closed, as it is here, HSE06's electronic permittivity can be far off."]}, "run_times": {"this_property": ["HSE06 single point (6 atoms, 64 k-points): 34 s on 16 vCPUs (Intel Xeon).", "HSE06 DFPT permittivity and Born charges with their ground state (6 atoms, 64 k-points): 12 min on 16 vCPUs (AMD EPYC).", "HSE06 DFPT permittivity and Born charges with their ground state (6 atoms, 243 k-points, 864-point k-mesh for the field's response in a reduced basis, 2,592-point k-mesh for the sum of the electric susceptibility, 18-point k-mesh for the exact exchange in that response): 11 min on 32 vCPUs (AMD EPYC).", "Together these used 9.4 vCPU-hours."]}}